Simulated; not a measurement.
{"series": "The residual resistivity of metals with Re on sites of the host, about 3 for each 100 of all the crystal's sites", "what_changes": "the host", "about": "These values are gathered from the members' own records, and the series may have further members that aren't given here. A pair of members is compared in the methods that have both. The methods disagree on it if two put it in opposite orders, each by more than any stated margin, and it's otherwise too close to tell if one is within that margin. Signs are counted likewise. A percentage is null where the mean size is within the margin. Agreement between methods doesn't show that they're right.", "quantities": [{"quantity": "the residual resistivity, in µΩ·cm", "methods_and_checks": ["The Kubo–Greenwood formula on plane-wave DFT in VASP, with our own extrapolation from an added scattering rate η to none, in three random supercells of about 200 sites, with their atoms at rest after relaxations by a learned potential and then PBEsol. The cells' scatter leaves a value unsure by several per cent or more, in all the methods alike, so close members' order is unsure. We didn't calculate whether a crystal would hold so much disorder. We compared about 680 of our results with about 3 defects for each 100 sites, in PBEsol, with the dilute limit by another method and program, which they needn't match exactly. In hosts with ample carriers, about 530 defects with no spin gave a median of 0.99 times that limit, with four fifths between 0.78 and 1.22 times, and all between 0.3 and 2.5. Another 70 weak scatterers, whose limit is under 5 µΩ·cm, gave 0.8 to 2.3 times, and 34 that were run with spin 0.2 to 1.9. In semimetals and other hosts with few carriers, 46 gave 0.1 to 3.3 times. That leaves out the cases that we call unresolved and ten whose guests lay in another place, and no larger amount was compared. The functionals share these errors, so their spread is no bound on them. This method narrowly passed its lab check on crystals. r²SCAN (or PBEsol, for three with moments) was off by a factor of 1.32 on average, where our limit for passing is 1.35, against the measured residual resistivities of 21 crystals with 2 to 26% of vacancies or solutes. It gave 0.6 to 1.3 times the measured value, but 3.5 times for one nitride whose perfect crystal is unstable. It put in the right order all ten pairs that differ only in amount, and whose measured values differ by over 20%. None had interstitials or exchanged atoms, and none was of NiAl, TiN, Ru, Mo, Rh or Ir."], "members": [{"member": "Cu (fcc), with 2.9 for each 100 of all its sites", "r²SCAN": 37.5, "PBEsol": 37.6, "LDA": 37.5}, {"member": "Al (fcc), with 2.9 for each 100 of all its sites", "r²SCAN": 20.3, "PBEsol": 19.4, "LDA": 19.0}, {"member": "Ir (fcc), with 2.9 for each 100 of all its sites", "note": "Spin–orbit coupling, which these values lack, raised the resistivity of a lone defect of their sort by 25% in our other runs.", "r²SCAN": 4.0, "PBEsol": 3.7, "LDA": 3.6}, {"member": "Rh (fcc), with 2.9 for each 100 of all its sites", "r²SCAN": 5.3, "PBEsol": 5.1, "LDA": 5.0}, {"member": "Ta (bcc), with 3.0 for each 100 of all its sites", "r²SCAN": 3.5, "PBEsol": 3.6, "LDA": 3.7}], "agreement": {"margin": 2.0, "all methods": {"on_each_member's_sign": {"agree": 5, "disagree": 0}, "on_each_pair's_order": {"agree": 7, "disagree": 0, "too_close_to_tell": 3}}, "PBEsol against r²SCAN": {"on_each_member's_sign": {"agree": 5, "disagree": 0}, "on_each_pair's_order": {"agree": 7, "disagree": 0, "too_close_to_tell": 3}, "mean_difference": -0.24, "mean_absolute_difference_as_percent_of_the_mean_size": 2.3, "mean_absolute_difference_in_changes_between_members_as_percent_of_their_mean_size": 2.8}, "LDA against r²SCAN": {"on_each_member's_sign": {"agree": 5, "disagree": 0}, "on_each_pair's_order": {"agree": 7, "disagree": 0, "too_close_to_tell": 3}, "mean_difference": -0.36, "mean_absolute_difference_as_percent_of_the_mean_size": 3.1, "mean_absolute_difference_in_changes_between_members_as_percent_of_their_mean_size": 4.0}}}]}